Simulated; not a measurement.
{"material": "amorphous SiO₂/largely crystalline HfO₂ with an oxide layer of Mo, at 3.6×10¹⁴ cations/cm²", "family": "thinner and thicker dipole layers between amorphous silica and largely crystalline hafnia", "design": {"dopant": "Mo", "codopant": null, "share": 50, "cations": 4}, "added_cations_1e14_per_cm2": {"Mo": 3.63}, "method": "Learned potentials made this structure. NEP89 quenched the two films, and PET-MAD relaxed them, and then, with every mass set to 25 u, melted the middle of the stack at 5000 K, held it at 3200 K for 4.5 ps, cooled it to 1400 K in 9 ps and then to 100 K, and relaxed it. r²SCAN at 500 eV (PAW, Γ point, dipole correction) then relaxed it for up to 12 steps, towards 0.12 eV/Å. Atoms tagged 0 stayed where the potentials put them, and those tagged 2 moved as one body. The undoped stacks' and crystalline oxides' values were calculated beforehand in the DFT code, with the same PAW files. A threshold shift is the vacuum step of a blank, which is the same stack with a layer of HfO₂, less this stack's. The blank's layer has as many cations as this one. What HSE06 adds to the blank is taken from a blank with eight. No cell was tested for whether bonds still join the silica to the hafnia.", "check_against_measurements": "At this dose the method failed its check. With La, Al and Y, mean shifts from the blank were 0.165 V off, where predicting no shift gives 0.166, though the three came out in the measured order. From the stack with no layer, which wasn't the check's zero, they were 0.05 V off. The measured values were interpolated or scaled from other doses, and the other elements and quantities are unchecked at this one. No measured shift was compared for Mo.", "limits": "There is no silicon channel, gate metal or fixed charge, and the layer was put at the interface by hand. The potentials have no explicit long-range electrostatics. PET-MAD's energies favour large dipoles more than r²SCAN's do, so it probably exaggerates differences between layers. The slab's free faces can set its gap. The melt's height is fixed by an assumed volume for each oxide, which the added thickness mostly repeats.", "note": "This is one small glass. Its step scatters from glass to glass by 0.6 to 1.2 V, depending on the layer, so only the mean of many is a prediction. A state's shares are as the DFT code divides it among the atoms, and another division would give other shares.", "zero_of_the_shifts": "The blank only adds HfO₂ to HfO₂, which should shift nothing, yet its vacuum step lies 0.21 ± 0.05 V from that of the stack with no layer, for an unknown cause. So the zero of these shifts is unsure by about that much, and those from the blank were mostly more negative than the measured ones. This layer's mean shift is negative from the blank and positive from the stack with no layer, so the calculation doesn't show which way it moves a threshold.", "r2SCAN": {"vacuum_step_hafnia_less_silica_eV": -1.62, "slab_gap_eV": 2.011, "highest_filled_state_shares": {"O": 0.96, "Si": 0.01, "Hf": 0.03, "Mo": 0.01}, "lowest_empty_state_shares": {"O": 0.36, "Si": 0.0, "Hf": 0.04, "Mo": 0.6}, "threshold_shift_V": 0.662, "largest_force_left_eV_per_angstrom": 0.069, "dopants": {"Mo": {"effective_coordination_number": 4.02, "oxygen_bond_angstrom": 1.806, "share_of_its_oxygens_on_Si": 0.05, "share_of_its_oxygens_on_Hf": 0.68}}, "Si_O_Si_bridges": 46, "oxygens_on_one_Si": 4, "O_O_bonds": 0}, "structure_from_the_learned_potentials": {"cell_angstrom": [10.5, 10.5, 29.0], "elements": "O O O Si O O Si Si O O O O O O Si O O Si Si O O O Si O O Si Si Si Si O O O Si Si O O O O O O O O O Si O Si O O O O O O Si Si Si O Si O Si O Si O O Si O Si Si O O O O O O O Hf O O O Hf O O O Hf O O O O Hf Hf Hf O Hf Hf Hf O Hf Hf O Hf O Hf Hf O O O Hf Hf O O O O O Hf O O O Hf O O O Hf Hf O Hf O Hf Hf O O O O O O O O O Hf O O O O O O O O O O O O Mo O O O Mo Mo O O O O Mo", "tags": "0010101110110011100001100000111101010111100011001100110001111111000011002121222112111212221121211121112122122111121222122221211111122211222212121111111111111111", "positions_angstrom": [[1.993, 1.491, 9.067], [4.124, 2.274, 7.67], [1.911, 9.13, 12.49], [9.264, 4.665, 6.146], [8.579, 8.788, 10.172], [5.684, 2.677, 5.638], [4.768, 10.099, 9.708], [3.83, 4.125, 11.312], [8.378, 0.703, 10.767], [8.797, 4.752, 7.7], [7.32, 8.302, 12.532], [0.971, 5.73, 9.865], [2.145, 7.383, 8.13], [10.11, 0.345, 8.822], [6.455, 5.461, 10.649], [9.884, 8.677, 12.72], [3.532, 3.624, 9.819], [0.971, 0.713, 8.059], [4.201, 2.12, 6.064], [4.209, 0.537, 5.702], [8.827, 8.846, 6.155], [4.34, 2.897, 12.21], [8.714, 10.267, 9.46], [0.707, 1.694, 6.777], [6.186, 9.282, 6.135], [2.077, 8.446, 6.897], [9.853, 7.606, 6.465], [4.667, 9.713, 6.523], [4.822, 1.415, 11.856], [4.481, 8.324, 12.731], [7.701, 5.054, 11.609], [6.59, 4.628, 9.262], [0.854, 7.152, 9.095], [8.849, 3.912, 11.46], [7.365, 2.613, 7.769], [4.999, 5.239, 11.292], [4.688, 10.034, 8.111], [3.544, 9.313, 10.431], [0.952, 6.673, 12.35], [0.722, 8.259, 10.302], [3.858, 0.347, 12.582], [10.065, 7.369, 8.091], [2.804, 2.816, 5.491], [7.881, 3.848, 8.687], [4.744, 1.141, 10.239], [7.933, 1.218, 12.262], [1.689, 9.894, 7.502], [1.978, 3.761, 7.768], [10.336, 4.377, 11.81], [6.624, 7.009, 10.288], [3.549, 8.567, 6.222], [7.71, 10.076, 8.158], [3.446, 9.355, 12.07], [1.058, 5.348, 11.461], [2.926, 2.761, 8.637], [8.186, 3.61, 5.472], [1.425, 3.113, 6.383], [6.11, 9.502, 10.394], [8.666, 8.021, 13.545], [8.392, 0.476, 13.638], [7.166, 8.391, 10.865], [8.501, 2.708, 12.439], [6.328, 1.211, 12.335], [0.722, 8.206, 11.94], [9.304, 6.249, 5.729], [7.235, 2.443, 6.147], [7.643, 9.903, 6.548], [7.726, 0.898, 5.856], [8.81, 3.391, 9.916], [2.449, 4.68, 11.894], [0.268, 4.088, 5.812], [0.856, 7.983, 5.914], [8.253, 4.821, 23.475], [0.997, 6.387, 17.89], [1.708, 3.068, 23.099], [8.12, 8.631, 14.979], [8.25, 1.322, 23.471], [0.237, 10.069, 21.714], [9.623, 8.318, 22.0], [1.236, 8.467, 16.186], [9.644, 3.066, 18.198], [0.235, 3.07, 21.712], [7.93, 6.684, 15.87], [6.591, 3.064, 17.901], [6.912, 4.803, 19.767], [2.96, 10.076, 21.516], [3.959, 8.291, 19.831], [1.709, 10.069, 23.101], [1.709, 6.568, 23.095], [6.96, 6.569, 23.103], [4.17, 4.922, 19.899], [2.719, 3.101, 19.455], [4.375, 8.321, 21.997], [2.851, 9.98, 19.417], [3.003, 8.321, 23.467], [7.838, 10.047, 19.377], [7.841, 6.792, 19.313], [9.356, 8.223, 19.893], [6.956, 3.068, 23.1], [1.536, 8.264, 19.514], [7.921, 2.982, 19.436], [5.484, 4.732, 18.304], [0.56, 1.32, 23.527], [3.924, 8.729, 15.426], [3.003, 4.818, 23.466], [9.623, 1.319, 22.0], [10.414, 1.161, 18.081], [5.812, 8.323, 23.528], [5.485, 3.068, 21.709], [1.587, 4.739, 19.588], [4.092, 1.218, 19.862], [6.76, 6.079, 17.576], [5.656, 8.554, 14.312], [2.962, 6.571, 21.511], [6.982, 0.309, 17.44], [5.488, 6.571, 21.713], [4.37, 1.318, 22.0], [0.562, 4.822, 23.525], [6.759, 8.413, 19.439], [8.211, 10.07, 21.516], [6.958, 10.069, 23.1], [9.621, 4.82, 22.0], [8.253, 8.319, 23.473], [5.37, 1.359, 18.174], [0.562, 8.316, 23.526], [2.682, 6.55, 19.429], [0.124, 8.373, 18.064], [9.275, 1.278, 19.837], [3.967, 4.108, 15.409], [6.711, 1.312, 19.75], [1.447, 3.823, 17.149], [8.21, 6.569, 21.517], [0.238, 6.569, 21.706], [5.811, 4.819, 23.524], [6.123, 6.86, 15.103], [9.46, 5.17, 19.502], [4.374, 4.819, 21.995], [5.809, 1.319, 23.526], [2.956, 3.065, 21.512], [3.002, 1.321, 23.475], [1.508, 1.577, 19.331], [8.207, 3.073, 21.516], [6.134, 10.344, 15.019], [5.489, 10.07, 21.707], [3.883, 10.373, 17.637], [9.388, 9.958, 18.099], [4.102, 3.068, 17.976], [3.688, 5.921, 17.614], [7.143, 2.322, 15.34], [2.77, 4.945, 16.254], [8.894, 7.388, 17.552], [9.371, 1.07, 16.231], [2.003, 5.931, 15.139], [7.729, 0.761, 15.448], [2.601, 9.649, 16.196], [8.83, 6.495, 14.042], [2.2, 0.457, 15.226], [1.399, 10.152, 17.87], [9.427, 5.117, 16.583], [10.442, 4.836, 17.959]]}, "structure_after_r2SCAN": {"cell_angstrom": [10.5, 10.5, 29.0], "elements": "O O O Si O O Si Si O O O O O O Si O O Si Si O O O Si O O Si Si Si Si O O O Si Si O O O O O O O O O Si O Si O O O O O O Si Si Si O Si O Si O Si O O Si O Si Si O O O O O O O Hf O O O Hf O O O Hf O O O O Hf Hf Hf O Hf Hf Hf O Hf Hf O Hf O Hf Hf O O O Hf Hf O O O O O Hf O O O Hf O O O Hf Hf O Hf O Hf Hf O O O O O O O O O Hf O O O O O O O O O O O O Mo O O O Mo Mo O O O O Mo", "tags": "0010101110110011100001100000111101010111100011001100110001111111000011002121222112111212221121211121112122122111121222122221211111122211222212121111111111111111", "positions_angstrom": [[1.993, 1.491, 9.067], [4.124, 2.274, 7.67], [1.903, 9.258, 12.418], [9.264, 4.665, 6.146], [8.556, 8.762, 10.144], [5.684, 2.677, 5.638], [4.758, 10.1, 9.688], [3.768, 4.048, 11.35], [8.32, 0.7, 10.681], [8.797, 4.752, 7.7], [7.29, 8.343, 12.506], [0.982, 5.749, 9.881], [2.145, 7.383, 8.13], [10.11, 0.345, 8.822], [6.435, 5.365, 10.706], [9.882, 8.72, 12.628], [3.515, 3.615, 9.832], [0.971, 0.713, 8.059], [4.201, 2.12, 6.064], [4.209, 0.537, 5.702], [8.827, 8.846, 6.155], [4.093, 2.744, 12.232], [8.718, 10.244, 9.431], [0.707, 1.694, 6.777], [6.186, 9.282, 6.135], [2.077, 8.446, 6.897], [9.853, 7.606, 6.465], [4.667, 9.713, 6.523], [4.852, 1.391, 11.845], [4.331, 8.056, 12.503], [7.627, 4.882, 11.687], [6.586, 4.603, 9.281], [0.854, 7.152, 9.095], [8.891, 3.886, 11.472], [7.365, 2.613, 7.769], [5.0, 5.091, 11.366], [4.688, 10.034, 8.111], [3.484, 9.342, 10.337], [1.055, 6.771, 12.337], [0.716, 8.294, 10.262], [4.154, 0.123, 12.58], [10.065, 7.369, 8.091], [2.804, 2.816, 5.491], [7.881, 3.848, 8.687], [4.756, 1.13, 10.233], [7.965, 1.238, 12.172], [1.689, 9.894, 7.502], [1.978, 3.761, 7.768], [10.297, 4.528, 11.841], [6.635, 6.922, 10.382], [3.549, 8.567, 6.222], [7.71, 10.076, 8.158], [3.444, 9.277, 11.962], [1.069, 5.417, 11.484], [2.926, 2.761, 8.637], [8.186, 3.61, 5.472], [1.425, 3.113, 6.383], [6.064, 9.443, 10.388], [8.679, 8.067, 13.469], [8.326, 0.316, 13.449], [7.148, 8.356, 10.838], [8.765, 2.608, 12.42], [6.388, 1.544, 12.236], [0.742, 8.277, 11.891], [9.304, 6.249, 5.729], [7.235, 2.443, 6.147], [7.643, 9.903, 6.548], [7.726, 0.898, 5.856], [8.835, 3.413, 9.913], [2.42, 4.681, 11.918], [0.268, 4.088, 5.812], [0.856, 7.983, 5.914], [8.164, 4.657, 23.2], [0.926, 6.232, 17.682], [1.62, 2.904, 22.824], [8.273, 8.605, 14.962], [8.162, 1.158, 23.196], [0.148, 9.905, 21.439], [9.535, 8.154, 21.725], [1.115, 8.34, 15.915], [9.522, 2.904, 17.922], [0.146, 2.906, 21.437], [7.926, 6.596, 15.661], [6.51, 2.898, 17.636], [6.806, 4.635, 19.514], [2.871, 9.912, 21.241], [3.882, 8.12, 19.54], [1.621, 9.905, 22.826], [1.621, 6.404, 22.82], [6.871, 6.405, 22.828], [4.077, 4.752, 19.615], [2.637, 2.938, 19.164], [4.287, 8.157, 21.722], [2.78, 9.815, 19.144], [2.915, 8.157, 23.192], [7.762, 9.871, 19.122], [7.76, 6.623, 19.071], [9.273, 8.054, 19.643], [6.868, 2.904, 22.825], [1.464, 8.121, 19.258], [7.834, 2.816, 19.174], [5.422, 4.569, 18.03], [0.472, 1.156, 23.252], [3.774, 8.625, 15.141], [2.915, 4.654, 23.191], [9.534, 1.155, 21.725], [10.335, 1.016, 17.828], [5.724, 8.159, 23.253], [5.397, 2.904, 21.434], [1.489, 4.572, 19.368], [4.01, 1.067, 19.577], [6.72, 5.889, 17.309], [5.505, 8.418, 14.06], [2.873, 6.407, 21.236], [6.927, 0.135, 17.207], [5.399, 6.407, 21.438], [4.282, 1.154, 21.725], [0.474, 4.658, 23.25], [6.677, 8.236, 19.18], [8.123, 9.905, 21.241], [6.87, 9.905, 22.825], [9.533, 4.656, 21.725], [8.165, 8.155, 23.198], [5.298, 1.198, 17.902], [0.474, 8.152, 23.251], [2.603, 6.392, 19.155], [0.062, 8.219, 17.801], [9.181, 1.127, 19.575], [3.858, 3.883, 15.083], [6.62, 1.142, 19.487], [1.403, 3.564, 17.013], [8.121, 6.405, 21.242], [0.149, 6.404, 21.431], [5.723, 4.655, 23.249], [6.124, 6.819, 14.891], [9.375, 4.958, 19.3], [4.286, 4.655, 21.72], [5.721, 1.154, 23.251], [2.868, 2.901, 21.238], [2.914, 1.157, 23.2], [1.426, 1.413, 19.09], [8.119, 2.909, 21.241], [6.096, 10.15, 14.795], [5.401, 9.906, 21.432], [3.791, 10.223, 17.346], [9.335, 9.806, 17.876], [4.023, 2.902, 17.676], [3.604, 5.721, 17.321], [7.088, 2.117, 15.15], [2.697, 4.664, 16.02], [8.821, 7.25, 17.357], [9.347, 0.898, 15.988], [1.819, 5.61, 14.955], [7.685, 0.557, 15.261], [2.469, 9.546, 15.928], [8.816, 6.499, 13.836], [2.073, 0.37, 14.979], [1.33, 10.0, 17.616], [9.45, 5.021, 16.404], [10.419, 4.644, 17.79]]}, "run_times": ["melt and quench of 2 cells with the learned potential PET-MAD, 64 runs (160 atoms): 2,015 to 5,347 s each on 4 vCPUs (AMD EPYC, Intel Xeon).", "r²SCAN relaxation, 128 runs (160 atoms): 120 to 696 s each on 16 vCPUs (AMD EPYC, Intel Xeon).", "HSE06 single point, 4 runs (160 atoms): 704 to 788 s each on 16 vCPUs (AMD EPYC, Intel Xeon)."]}